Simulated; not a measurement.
{"property": "core-level binding energies and their shifts (XPS)", "surface": "bare Rh(111)", "species": "Sn(NMe2)4 (tetrakis(dimethylamido)tin), adsorbed whole. Its Sn is bonded to 2 Rh of the surface; 2 of its N are each bonded to 1 Rh of the surface.", "structure_from": "r²SCAN+rVV10 in our DFT code relaxed it, after a search with a learned potential. It's the lowest structure found in which the adsorbate stays whole, but the search also met a lower product of a reaction. In that functional it lies at -4.47 eV from the clean slab and the free adsorbate.", "series": ["Core levels after adsorption of the compounds M(NMe2)4 on bare Rh(111), changing the central atom M", "Core levels after adsorption of Sn(NMe2)4 on the close-packed faces of bare metals, changing the metal"], "slab": "The slab was cut from the bulk crystal, with 4 atomic layers. The lowest 2 are held at the bulk's places. Here its cell has 64 Rh, Sn, 8 C, 4 N and 24 H in all, on 0.99 nm², which makes 1.01 of the added species per nm².", "definition": "A binding energy is the energy that takes one electron out of that atom's core shell, with the other electrons relaxed and the nuclei held, as in the main line of an X-ray photoelectron spectrum (XPS). It counts from the Fermi level. For a shift from a gas, the clean face's work function is added. A shift is this line less the other, so that a positive one is a higher binding energy. Its initial-state part is the change in the depth of the shell's Kohn–Sham level without a hole, and its final-state part is the rest, which is negative where the hole is better screened. Satellites, multiplets and vibrations are left out.", "method": "Plane-wave PAW DFT in VASP 6.6.1, in r²SCAN, RPBE and PBEsol, all on that one structure, with a cutoff of 450 eV, real-space projectors, Gaussian smearing of 0.15 eV, a Γ-centred 3×3 mesh, and the Coulomb kernel cut off across the vacuum. The PAW files are Rh, Sn_d, C, N_GW and H. Each energy is the difference of two self-consistent total energies, with and without the hole (ΔSCF). The hole is spherical and has no spin, and the rest of the core is frozen. The runs have no spin. The electron goes to the Fermi level. Our own classical correction, for a charge and its mirror image with the calculated dipole, takes out the repulsion of the hole's periodic images. Charges are Bader's, from critic2, and count the hole's own. They're only a rough guide to a shift, since a hole makes its atom's basin swell, and the border between two atoms of one element moves easily. So a species' gain of Bader electrons overstates what the hole draws from the slab, most of all where its atom is bonded to the surface. A bond here is a distance within about 0.4 Å of the sum of two covalent radii.", "scale": "The calculation gives only differences, so each functional is made to match one measured line of each element, which no shift depends on: Sn 3d5/2 at 484.9 eV from the Fermi level in white tin (as given by the X-Ray Data Booklet); N 1s at 405.52 eV in NH3 gas (as given by Jana and Herbert, 2023); C 1s at 290.84 eV in CH4 gas (as given by Wang and Chong, 2025); Rh 3d5/2 at 307.2 eV from the Fermi level in rhodium (as given by the X-Ray Data Booklet).", "known_errors": "Our lab check was on faces of metals, clean and with atoms or small molecules. r²SCAN missed 19 measured shifts of the substrate's own top atoms by 0.07 eV on average, or 20% of their mean size (RPBE by 0.06 eV and PBEsol by 0.06 eV), and by 0.1 at most, and had the right sign in 15 of the 15 of 0.2 eV or more. It missed 34 binding energies by 0.20 eV on average, or 0.05% (RPBE by 0.26 eV and PBEsol by 0.27 eV), and by 0.7 at most. In a change of those from one species or surface to another it missed by 0.29 eV, or 23% of the changes' mean size. That met our own marks. It had no case like this one, with such a species on this sort of substrate, so these values' errors may be larger. The scale of Sn is set in a metallic crystal, and carries over to other materials less well. On such scales r²SCAN's binding energies of gases were off from measurements by -0.1 to +0.1 eV for Sn, -1.2 to -0.3 eV for Ti, -1.1 to -0.3 eV for Cr, +0.3 to +0.4 eV for Fe and +0.2 to +0.9 eV for Co (at most 0.3%), and no other element was tested. A distance between such a line and another element's has that error too, and shifts between like compounds should be surer. On the molecules by which we chose the PAW files, r²SCAN's shifts differed on average from those of all-electron PySCF, whose whole core relaxes, by 0.03 eV for Sn (1%; 5 molecules; 0.17 eV in the final-state part alone), 0.04 eV for N (1%; 8 molecules; 0.02 eV in the final-state part alone) and 0.05 eV for C (1%; 10 molecules; 0.03 eV in the final-state part alone). No all-electron calculation has tested the frozen core of Rh. In tests on Al, Cu or Ru, a line moved by 0.02 eV on average and 0.07 at most with the holes twice as far apart, at the same coverage (6 holes, in PBEsol); by 0.01 eV on average and 0.02 at most with a finer k-mesh (6 holes, in PBEsol); by 0.04 eV on average and 0.14 at most with a cutoff of 600 eV and exact projectors (6 holes, in r²SCAN). At the top of a tall species the holes' distance moved one by 0.11 eV. No thicker slab of a metal was tested. No shift of a surface species from a free molecule was checked against measurements, and such a one also has the error of the face's vacuum level. The lines are for this coverage, and include the field of the species in the other cells. In three PBEsol tests outside metals, a quarter of the coverage moved a line by 0.14 to 0.37 eV, or 14 to 27% of the species' change to the vacuum level. A line also depends on its structure: bonds 0.02 Å shorter moved one molecule's Hf 4f by 0.22 eV.", "doubts_on_the_structure": ["It counts as whole, but has 2 Sn–N bonds stretched by over 18%, and so has gone part of the way to a reaction."], "substrate": {"about": "Its own lines are of a hole in a supercell of 64 atoms of the bulk crystal, at the slab's calculated lattice. The scales' crystals have lattices of their own, so even a pure metal's line can differ a little from the one that sets its scale.", "binding_energy_eV": {"Rh 3d5/2": {"r²SCAN": 307.22, "RPBE": 307.22, "PBEsol": 307.22}}, "clean_face's_work_function_eV": {"r²SCAN": 5.14, "RPBE": 4.97, "PBEsol": 5.29}, "work_function_with_the_species_in_r²SCAN_eV": 4.09}, "lines": [{"line": "Sn 3d5/2", "atom": "Sn1", "which_is": "Sn in Sn(NMe2)4, bonded to 4 N, and to 2 Rh of the surface", "atoms_like_it_with_itself": 1, "bond_lengths_ang": {"N": [2.07, 2.07, 2.43, 2.44], "surface Rh": [2.71, 2.71]}, "height_over_the_clean_face's_outermost_heavy_atom_ang": 2.4, "binding_energy_eV": {"r²SCAN": 485.09, "RPBE": 485.05, "PBEsol": 484.99}, "shifts": [{"from": "free Sn(NMe2)4's Sn bonded to 4 N", "eV": {"r²SCAN": -1.25, "RPBE": -1.31, "PBEsol": -1.05}, "initial-state_part_in_r²SCAN_eV": 1.09, "final-state_part_in_r²SCAN_eV": -2.34}], "in_r²SCAN": {"bader_charge_without_and_with_the_hole_e": [1.7, 1.77], "species'_gain_of_bader_electrons_with_the_hole": 0.91, "correction_for_the_hole's_images_already_included_eV": -0.01}}, {"line": "N 1s", "atom": "N2", "which_is": "N in Sn(NMe2)4, bonded to 2 C and Sn, and to Rh of the surface", "atoms_like_it_with_itself": 2, "bond_lengths_ang": {"C": [1.45, 1.46], "Sn": [2.43], "surface Rh": [2.08]}, "height_over_the_clean_face's_outermost_heavy_atom_ang": 2.2, "binding_energy_eV": {"r²SCAN": 397.56, "RPBE": 397.62, "PBEsol": 397.79}, "shifts": [{"from": "free Sn(NMe2)4's N bonded to 2 C and Sn", "eV": {"r²SCAN": -0.68, "RPBE": -0.73, "PBEsol": -0.47}, "initial-state_part_in_r²SCAN_eV": 1.99, "final-state_part_in_r²SCAN_eV": -2.67}], "in_r²SCAN": {"bader_charge_without_and_with_the_hole_e": [-1.12, -1.15], "species'_gain_of_bader_electrons_with_the_hole": 0.77, "correction_for_the_hole's_images_already_included_eV": -0.01}}, {"line": "C 1s", "atom": "C3", "which_is": "C in Sn(NMe2)4, bonded to 3 H and N", "atoms_like_it_with_itself": 8, "bond_lengths_ang": {"H": [1.09, 1.1, 1.1], "N": [1.45]}, "height_over_the_clean_face's_outermost_heavy_atom_ang": 5.0, "doubt": "With a hole in every cell the work function is under 2 eV, so the species probably draws too many electrons. In one such test, putting the holes twice as far apart cut those by 30%, and the line by 0.11 eV. The hole draws much of an electron from the slab, although it lies over 4 Å above the surface. That state may be weak in a spectrum, whose main line would then lie higher.", "binding_energy_eV": {"r²SCAN": 285.17, "RPBE": 285.18, "PBEsol": 285.15}, "shifts": [{"from": "free Sn(NMe2)4's C bonded to 3 H and N", "eV": {"r²SCAN": -0.66, "RPBE": -0.74, "PBEsol": -0.5}, "initial-state_part_in_r²SCAN_eV": 0.94, "final-state_part_in_r²SCAN_eV": -1.6}], "in_r²SCAN": {"bader_charge_without_and_with_the_hole_e": [0.43, -0.75], "species'_gain_of_bader_electrons_with_the_hole": 0.68, "range_of_the_like_atoms'_initial-state_shifts_from_this_one_eV": [-0.08, 0.44], "correction_for_the_hole's_images_already_included_eV": -0.18}}, {"line": "N 1s", "atom": "N4", "which_is": "N in Sn(NMe2)4, bonded to 2 C and Sn", "atoms_like_it_with_itself": 2, "bond_lengths_ang": {"C": [1.44, 1.45], "Sn": [2.07]}, "height_over_the_clean_face's_outermost_heavy_atom_ang": 3.8, "binding_energy_eV": {"r²SCAN": 397.16, "RPBE": 397.19, "PBEsol": 397.33}, "shifts": [{"from": "free Sn(NMe2)4's N bonded to 2 C and Sn", "eV": {"r²SCAN": -1.09, "RPBE": -1.17, "PBEsol": -0.93}, "initial-state_part_in_r²SCAN_eV": 0.89, "final-state_part_in_r²SCAN_eV": -1.98}], "in_r²SCAN": {"bader_charge_without_and_with_the_hole_e": [-1.27, -1.19], "species'_gain_of_bader_electrons_with_the_hole": 0.7, "correction_for_the_hole's_images_already_included_eV": -0.07}}, {"line": "Rh 3d5/2", "atom": "Rh5", "which_is": "surface Rh bonded to 9 Rh, and to N of the species", "atoms_like_it_with_itself": 2, "bond_lengths_ang": {"Rh": "2.67 to 2.77", "species N": [2.08]}, "height_over_the_clean_face's_outermost_heavy_atom_ang": 0.2, "binding_energy_eV": {"r²SCAN": 307.25, "RPBE": 307.2, "PBEsol": 307.2}, "shifts": [{"from": "the substrate's own line", "eV": {"r²SCAN": 0.03, "RPBE": -0.02, "PBEsol": -0.02}, "initial-state_part_in_r²SCAN_eV": -0.19, "final-state_part_in_r²SCAN_eV": 0.22}], "in_r²SCAN": {"bader_charge_without_and_with_the_hole_e": [0.15, 0.02], "correction_for_the_hole's_images_already_included_eV": 0.0}}, {"line": "Rh 3d5/2", "atom": "Rh6", "which_is": "surface Rh bonded to 9 Rh, and to Sn of the species", "atoms_like_it_with_itself": 2, "bond_lengths_ang": {"Rh": "2.65 to 2.73", "species Sn": [2.71]}, "height_over_the_clean_face's_outermost_heavy_atom_ang": 0.0, "binding_energy_eV": {"r²SCAN": 306.79, "RPBE": 306.79, "PBEsol": 306.79}, "shifts": [{"from": "the substrate's own line", "eV": {"r²SCAN": -0.43, "RPBE": -0.43, "PBEsol": -0.43}, "initial-state_part_in_r²SCAN_eV": -0.55, "final-state_part_in_r²SCAN_eV": 0.12}], "in_r²SCAN": {"bader_charge_without_and_with_the_hole_e": [-0.17, -0.26], "correction_for_the_hole's_images_already_included_eV": 0.0}}], "agreement_of_the_functionals": {"shifts_whose_sign_they_agree_on": 5, "shifts_whose_sign_they_disagree_on": 0, "other_shifts_within_0.1_eV_of_zero_in_one_or_more": 1, "their_mean_span": "0.17 eV, or 25% of the shifts' mean size"}, "clean_face's_top_atoms'_binding_energies_in_r²SCAN_eV": ["Rh bonded to 9 Rh, 0.0 Å deep: 306.79", "Rh bonded to 12 Rh, 2.2 Å deep: 307.41"], "structure": {"about": "In Å, with z along the outward normal. The atoms with lines are numbered, and the rest of the species and the slab's nearest atoms follow.", "cell_ang": [[10.714, 0.0, 0.0], [-5.357, 9.279, 0.0], [0.0, 0.0, 23.0]], "atoms": ["Sn1 0.00 0.00 0.00", "N2 -2.09 -1.22 -0.14", "C3 1.39 -0.84 2.60", "N4 0.77 -1.33 1.38", "Rh5 -2.04 -1.18 -2.22", "Rh6 -0.70 1.17 -2.35", "C -1.26 2.65 1.03", "N -0.75 1.35 1.38", "C -1.34 0.87 2.61", "H -2.36 2.67 0.96", "H -0.88 2.98 0.05", "H -0.97 3.40 1.78", "H -1.16 -0.20 2.76", "H -2.43 1.03 2.63", "H -0.93 1.40 3.48", "C -2.09 -2.57 0.41", "C -3.24 -0.51 0.37", "H -2.03 -2.53 1.51", "H -1.24 -3.15 0.04", "H -3.02 -3.11 0.13", "H -4.19 -0.93 -0.03", "H -3.29 -0.59 1.47", "H -3.20 0.55 0.10", "C 1.27 -2.64 1.04", "H 2.48 -1.01 2.60", "H 1.21 0.23 2.73", "H 0.99 -1.36 3.48", "H 2.37 -2.67 0.95", "H 0.87 -2.98 0.07", "H 0.98 -3.39 1.80", "C 2.10 2.58 0.40", "N 2.10 1.24 -0.15", "C 3.26 0.53 0.34", "H 2.07 2.55 1.50", "H 1.23 3.15 0.05", "H 3.01 3.14 0.09", "H 3.35 0.62 1.44", "H 4.20 0.95 -0.08", "H 3.22 -0.54 0.08", "Rh 2.02 1.18 -2.22", "Rh -6.02 1.16 -2.37", "Rh -4.71 -1.17 -2.38", "Rh -0.67 -3.50 -2.38", "Rh -2.01 -5.79 -2.38", "Rh 0.65 3.49 -2.38", "Rh -7.37 -1.18 -2.38", "Rh -3.37 -3.49 -2.39", "Rh -3.37 1.18 -2.38", "Rh -2.01 1.92 -4.53", "Rh -0.68 -0.39 -4.50", "Rh -2.02 3.48 -2.37", "Rh 0.67 1.92 -4.51", "Rh 0.67 -1.17 -2.35", "Rh -8.71 -3.48 -2.37", "Rh -2.02 -2.70 -4.51", "Rh -3.34 -0.40 -4.51"]}, "run_times": ["the ground state of a slab in VASP, in PBEsol and then RPBE and then r²SCAN (101 atoms): 3,109 s on 16 vCPUs (AMD EPYC).", "a core hole of a slab in VASP, in PBEsol and then RPBE and then r²SCAN, 6 runs (101 atoms): 1,457 to 4,271 s each on 16 vCPUs (AMD EPYC, Intel Xeon)."]}